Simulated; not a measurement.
{"formula": "C18H42N4O4", "space_group": "P-1", "property": "relaxed structure and formation energy", "method": {"name": "r²SCAN+rVV10", "program": "dft", "known_error": "On molecular and organic crystals with hydrogen in our tests, none with a Hubbard U, it put 14 formation energies 0.1 eV per atom below their measured enthalpies, and made volumes 5% too small, on average. Its competing phases and elements may have used any of our builds. Put on one zero, their energies agreed within 0.13 meV per atom in nine of ten, but about one magnetic run in fifty ended in another state."}, "notes": ["The hull is built from a list of measured and predicted phases of these elements, in the same method. Most of those were relaxed by a learned potential and then loosely by DFT, which in a few left the potential's cell as it was.", "The formation energy leaves out zero-point energy, which matters with so much hydrogen, and in our tests those of compounds rich in N–H bonds lay 0.06 to 0.19 eV per atom below their measured enthalpies.", "The cohesive energy is relative to free atoms, and not to free molecules.", "An organic compound can lie far above the hull and still keep, since its bonds change only over high barriers.", "The groups are judged by their atoms' distances, and leave out bonds to metals.", "A label such as C1 counts that element's sites, in the structure's order.", "The formation energy is relative to graphite, H₂ molecules, O₂ molecules and N₂ molecules.", "Our list of phases has no other structure of this formula, so none was compared.", "In a crystal of molecules, the gap in r²SCAN+rVV10 was typically 35 to 45% narrower than by G₀W₀ in our tests."], "values": {"formation_energy_eV_per_atom": -0.329, "energy_above_hull_meV_per_atom": 53, "cohesive_energy_eV_per_atom": 4.26, "band_gap_eV": 6.03, "gap_is_direct": false, "least_direct_gap_eV": 6.05, "density_g_per_cm3": 1.24, "volume_Å3_per_atom": 7.44, "magnetic_order": "none", "covalent_groups_of_non_metals_per_formula_unit": {"C16H34O2": 1, "CH4N2O": 2}, "dimensions_of_bonding": 0, "is_polar": false, "nearest_neighbours_Å": {"H–O": 0.98, "H–N": 1.01, "C–H": 1.09, "C–O": 1.27}, "neighbours": {"C1, C2, C4, C5, C6, C7 and C8": "2 H at 1.10 Å (106 to 107° apart) and 2 C at 1.52 Å (C–C–C 112 to 114°)", "C3": "2 H at 1.09 and 1.10 Å (108° apart), 1 O at 1.43 Å and 1 C at 1.52 Å (O–C–C 112°)", "C9": "1 O at 1.27 Å and 2 N at 1.34 Å", "H1, H2, H3, H4, H5, H7, H9, H10, H11, H12, H14, H16, H17, H19, H20 and H21": "1 C at 1.09 to 1.10 Å", "H6": "1 O at 0.98 Å, facing 1 O at 1.74 Å (O–H···O 169°)", "H8, H13, H15 and H18": "1 N at 1.01 to 1.02 Å, facing 1 O at 1.92 to 1.94 Å (N–H···O 151 to 174°)", "O1": "1 H at 0.98 Å and 1 C at 1.43 Å", "O2": "1 C at 1.27 Å", "N1 and N2": "2 H at 1.01 to 1.02 Å (120° apart) and 1 C at 1.34 Å"}, "lowest_mixture_of_other_formulas": [{"formula": "NH3·H2O", "space_group": "Pbca", "share_of_atoms": 0.412, "formation_energy_eV_per_atom": -0.675}, {"formula": "CH4", "space_group": "I-43m", "share_of_atoms": 0.404, "formation_energy_eV_per_atom": -0.258, "structure_is_from": "the Materials Project"}, {"formula": "C", "share_of_atoms": 0.184}], "energy_above_that_mixture_meV_per_atom": 53}, "structure": {"cell": {"a": 5.106, "b": 7.295, "c": 14.645, "alpha": 105, "beta": 93.25, "gamma": 104.41}, "sites": [["C", "2i", -0.0034, 0.1119, 0.2813], ["C", "2i", 0.0687, 0.2502, 0.2189], ["C", "2i", 0.1656, 0.669, 0.8036], ["C", "2i", 0.1525, 0.8822, 0.3623], ["C", "2i", 0.2266, 0.024, 0.3018], ["C", "2i", 0.3084, 0.6563, 0.4462], ["C", "2i", 0.3829, 0.7963, 0.3848], ["C", "2i", 0.4627, 0.4305, 0.5309], ["C", "2i", 0.4738, 0.7709, 0.065], ["H", "2i", 0.0278, 0.2378, 0.6747], ["H", "2i", 0.058, 0.8088, 0.6512], ["H", "2i", 0.0913, 0.9583, 0.4292], ["H", "2i", 0.1256, 0.1712, 0.152], ["H", "2i", 0.1264, 0.5365, 0.4106], ["H", "2i", 0.1367, 0.6425, 0.9322], ["H", "2i", 0.1862, 1.0077, 0.7535], ["H", "2i", 0.112, 0.1825, 0.943], ["H", "2i", 0.2112, 0.5748, 0.7387], ["H", "2i", 0.2472, 0.3734, 0.2541], ["H", "2i", 0.2496, 0.7349, 0.5131], ["H", "2i", 0.2816, 0.9464, 0.2341], ["H", "2i", 0.2782, 0.0416, 0.9937], ["H", "2i", 0.2806, 0.3107, 0.4955], ["H", "2i", 0.2735, 0.5734, 0.1286], ["H", "2i", 0.3504, 0.7901, 0.8343], ["H", "2i", 0.4092, 0.143, 0.3377], ["H", "2i", 0.3785, 0.4147, 0.8745], ["H", "2i", 0.4043, 0.51, 0.5977], ["H", "2i", 0.4432, 0.7195, 0.3179], ["H", "2i", 0.4365, 0.0833, 0.5789], ["O", "2i", 0.1036, 0.55, 0.8679], ["O", "2i", 0.262, 0.8181, 0.0415], ["N", "2i", 0.2866, 0.151, 0.9617], ["N", "2i", 0.462, 0.6422, 0.1165]], "relaxed_in": "r²SCAN+rVV10", "before_relaxation": {"source": "a measured one from the Crystallography Open Database", "space_group": "P-1", "cell": {"a": 5.197, "b": 7.396, "c": 15.014, "alpha": 103.3, "beta": 92.7, "gamma": 101.71}, "sites": [["C", "2i", 0.0063, 0.1165, 0.2822], ["C", "2i", 0.0711, 0.2446, 0.217], ["C", "2i", 0.1513, 0.6656, 0.8034], ["C", "2i", 0.1591, 0.8875, 0.3639], ["C", "2i", 0.226, 0.0207, 0.3018], ["C", "2i", 0.3136, 0.661, 0.4477], ["C", "2i", 0.3794, 0.7921, 0.3844], ["C", "2i", 0.4666, 0.4346, 0.5319], ["C", "2i", 0.4685, 0.7702, 0.0638], ["H", "2i", 0.0122, 0.2148, 0.6674], ["H", "2i", 0.0282, 0.8075, 0.6568], ["H", "2i", 0.1042, 0.948, 0.4233], ["H", "2i", 0.1221, 0.1741, 0.1637], ["H", "2i", 0.1386, 0.5628, 0.4209], ["H", "2i", 0.1447, 0.6752, 0.94], ["H", "2i", 0.1526, 0.9779, 0.7422], ["H", "2i", 0.1548, 0.1799, 0.9422], ["H", "2i", 0.1856, 0.5725, 0.7479], ["H", "2i", 0.2318, 0.3443, 0.2405], ["H", "2i", 0.2596, 0.7345, 0.5059], ["H", "2i", 0.2788, 0.9585, 0.2465], ["H", "2i", 0.288, 0.0594, 0.9901], ["H", "2i", 0.2904, 0.3254, 0.5052], ["H", "2i", 0.3028, 0.5872, 0.1203], ["H", "2i", 0.3175, 0.7681, 0.8209], ["H", "2i", 0.381, 0.1125, 0.3305], ["H", "2i", 0.3965, 0.399, 0.8772], ["H", "2i", 0.4274, 0.5044, 0.588], ["H", "2i", 0.4293, 0.7294, 0.3262], ["H", "2i", 0.4557, 0.1099, 0.5916], ["O", "2i", 0.0982, 0.5575, 0.8705], ["O", "2i", 0.2641, 0.8188, 0.0391], ["N", "2i", 0.2969, 0.1528, 0.9584], ["N", "2i", 0.4577, 0.6403, 0.1126]]}}, "measured": ["Measured at 298 K: a = 5.197 Å, b = 7.396 Å, c = 15.014 Å, α = 103.30°, β = 92.70° and γ = 101.71° (New Journal of Chemistry, 2011; COD 7052667). The relaxed volume is 7.5% smaller. In the measured cell, the relaxed fractional coordinates put every atom but H within 0.08 Å of its measured place, and every H within 0.27 Å. A measured place of H is often rough, above all where it was found with X-rays, which hardly see H and put it too near the atom that it is bonded to."], "notes_on_the_results": {"notes": ["DFT reaches this structure both by itself and after a learned potential has taken the relaxation's first steps. No distortion of lower symmetry was looked for, except any that an order of spins or orbitals brings, so the crystal may be unstable against one.", "Its volume ends 8% smaller than in the measured structure from which it began. The calculation leaves out thermal and zero-point expansion.", "The strongest bonds, judged by their lengths, form separate C₁₆H₃₄O₂ and CH₄ON₂ groups, and the shortest contact between those is H–O at 1.74 Å. Between atoms other than H it is O–O at 2.71 Å.", "No moments survive from a start with parallel spins.", "The band gap is indirect, from a point near k = (0.35, 0.36, −0.4) to a point near k = (−0.02, 0.18, 0.27). The least direct gap lies at a point near k = (−0.02, 0.24, 0.3). Here k is in the reciprocal axes of the conventional cell."]}, "run_times": {"relaxation_and_ground_state": ["The learned potential PET-MAD, first guess at the structure, which DFT may not use (68 atoms): 49 s on 4 vCPUs (AMD EPYC).", "r²SCAN+rVV10 single point, 2 runs (68 atoms, 24 k-points, spin-polarised): 16 s each on 16 vCPUs (AMD EPYC).", "r²SCAN+rVV10 relaxation, 5 runs (68 atoms): from 9 s (18 k-points, 2 steps) to 28 s (24 k-points, 11 steps) on 16 vCPUs (AMD EPYC), summing to 87 s.", "r²SCAN+rVV10 single point with band energies, 3 runs (68 atoms, 24 k-points): from 13 s (bands at 45 k-points) to 23 s (bands at 83 k-points) on 16 vCPUs (AMD EPYC), summing to 49 s.", "Together these used 48 vCPU-minutes."]}}